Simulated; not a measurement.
{"formula": "PaSc3Ru3", "space_group": "R3m", "property": "plasma frequency and Fermi velocity", "method": {"name": "r²SCAN", "program": "The DFT code and BoltzTraP2 26.3.1", "known_error": "In our tests on 28 metals, its plasma frequencies missed the measured ones by 13% in the median and were mostly too high, most of all in the magnets Fe and FeSn, at 1.7 and 2.6 times the measured."}, "notes": ["BoltzTraP2 interpolated the bands from 189 irreducible k-points. The sums over the Fermi surface are at 300 K, without spin–orbit coupling. The plasma frequency is Drude's, unscreened. All electrons are taken to have one mean free path λ, which isn't calculated. Correlations that make electrons heavier are left out.", "In reality an actinide's 5f bands are much changed by spin–orbit coupling and by correlation, which are left out, so these figures are only a rough guide wherever those bands reach the Fermi level.", "The remaining notes are on the crystal's structure and ground state.", "Few compounds of Pa have been made, so a missing competing phase is likelier than usual.", "DFT can miss strong correlation in the 5f bands of protactinium, so the real states at the Fermi level may be quite different."], "structure": {"cell": {"a": 9.021, "c": 5.682}, "sites": [["Pa", "3a", 0, 0, 0], ["Sc", "9b", 0.1341, 0.8659, 0.4753], ["Ru", "9b", 0.1579, 0.8421, 0.9551]], "relaxed_in": "r²SCAN", "starting_structure": "a calculated one from the Alexandria database"}, "values": {"plasma_frequency_eV": 1.45, "rms_fermi_velocity_1e5_m_per_s": 1.84, "resistivity_times_mean_free_path_1e-16_ohm_m2": 47.7, "lowest_plasma_frequency_eV": 1.35, "highest_plasma_frequency_eV": 1.49, "resistivity_times_mean_free_path_along_best_axis_1e-16_ohm_m2": 45.9, "resistivity_times_mean_free_path_along_worst_axis_1e-16_ohm_m2": 51.6}, "ground_state": {"method": "r²SCAN", "program": "dft", "energy_above_hull_meV_per_atom": 0, "magnetic_order": "none"}, "notes_on_the_results": {"notes": ["The plasma frequency is 1.49 eV in the ab plane and 1.35 along c, with a root mean square of 1.45. On their own k-mesh, these sums have 0.45 states per eV and atom at the Fermi level.", "The resistivity times λ is 45.9 × 10⁻¹⁶ Ω m² in the ab plane and 51.6 along c, with a harmonic mean of 47.7."]}, "run_times": {"this_property": ["r²SCAN single point with band energies, 2 runs (7 atoms, 7×7×7 k-mesh): 24 s (bands at 73 k-points) and 26 s (bands at 189 k-points) on 4 vCPUs (Intel Xeon).", "r²SCAN single point with band energies (7 atoms, 7×7×7 k-mesh, bands at 320 k-points): 22 s on 16 vCPUs (Intel Xeon).", "BoltzTraP2, band interpolation and Boltzmann transport, 2 runs (7 atoms, 9 bands): 4 s (73 irreducible k-points) and 4 s (189 irreducible k-points) on 4 vCPUs (AMD EPYC).", "Together these used 9.7 vCPU-minutes."]}}